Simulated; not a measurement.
{"formula": "Rb2PaF7", "space_group": "C2/c", "property": "lattice thermal conductivity", "of": {"temperature_K": 600}, "method": {"name": "the phonons' Boltzmann equation with three-phonon, four-phonon and isotope scattering, and wave-like tunnelling between branches, on forces from r²SCAN", "program": "The DFT code, phono3py 4.13 and FourPhonon 1.3, with our own scripts for the force constants", "known_error": "In our tests near 300 K, some in PBEsol, crystals that were too anharmonic for this method or had imaginary modes came out at 0.3 to 4 times the measured value."}, "notes": ["An element's sites are numbered in the order in which the structure lists them.", "Pa is taken as one isotope, and the defects that radioactive decay leaves in a real crystal, which lower its conductivity, are left out.", "Wavevectors q are in the reciprocal axes of the conventional cell.", "The vibrations are calculated without spin–orbit coupling, which can shift them with such heavy atoms.", "The remaining notes are on the crystal's structure and ground state.", "Few compounds of Pa have been made, so a missing competing phase is likelier than usual.", "Where empty 5f levels set the gap, that in r²SCAN can be far narrower than a hybrid functional's, and we haven't tested it against measurement.", "With spin–orbit coupling a gap in r²SCAN is usually too narrow, so it needn't be nearer the real one than the gap without."], "caution": "Some of these results are doubtful; see the notes after them.", "values": {"conductivity_W_per_m_K": null}, "structure": {"cell": {"a": 14.114, "b": 6.972, "c": 8.208, "beta": 124.75}, "sites": [["Rb", "8f", 0.1723, 0.0093, 0.112], ["Pa", "4e", 0, 0.4733, 0.25], ["F", "4e", 0, 0.1563, 0.25], ["F", "8f", 0.073, 0.3712, 0.0798], ["F", "8f", 0.1102, 0.2864, 0.7911], ["F", "8f", 0.1713, 0.3821, 0.4872]], "relaxed_in": "r²SCAN", "starting_structure": "a measured one from the Crystallography Open Database"}, "ground_state": {"method": "r²SCAN", "program": "dft", "energy_above_hull_meV_per_atom": 0, "magnetic_order": "none"}, "notes_on_the_results": {"notes": ["The conductivity isn't settled, since at 600 K the calculated widths of its phonons are on average 25.4% of their frequencies, counting none as over 100%, and we trust this perturbation theory only up to 8%. Without four-phonon scattering, whose calculated rates are unsure once they are so high, the mean width would be 15.0%. The fitted force constants give no imaginary phonon.", "The solution itself came to 0.59 W/(m K), as a mean over directions. That and the figures below may be far off, and count as no values. In our tests, crystals that were too anharmonic mostly came out at 0.4 to 0.9 times their measured conductivities, but CuI at 4 times. The force constants were fitted to the forces in 70 randomly displaced supercells, with Born charges found by perturbation theory with r²SCAN.", "By direction, the solution came to 0.62 W/(m K) along a, 0.50 along b and 0.72 along c, and its principal values are 0.50, 0.55 and 0.72. The lowest lies along b.", "The heat capacity is 2.42 MJ/(m³ K). In displacements as large as classical thermal motion's, the cubic forces are 28% of the harmonic ones. The strongest bonds set that figure, which says little of a loosely held atom. Over all the modes, most of which carry little heat, the phonons' widths are on average 25.4% of their frequencies, and would be 15.0% without four-phonon scattering. Four-phonon collisions make 38% of the scattering of those that carry the heat.", "Half of the heat is carried by phonons below 51 cm⁻¹, and nine tenths below 465, in a spectrum that reaches 541. Half is carried by free paths of over 0.60 nm, in modes that hold 1.7% of the heat capacity. Half is carried by phonons that are faster than 1.8 km/s, and half by those that live longer than 0.29 ps. These medians follow whichever modes still carry the heat, so more scattering can raise them.", "By frequency, in steps of 50 cm⁻¹ from zero, the shares of the heat are 50, 11, 4, 3, 3, 1, 1, 4, 11 and 12%, with 1% above 500. By branch, counted from the lowest at each wavevector, the first 6 carry 12, 20, 17, 2, 1 and 1%, and the other 54 together 47%.", "These are the 8 modes with the largest shares of the heat on this mesh of 378 wavevectors, each with its number of equivalent wavevectors, its frequency, speed and lifetime, and their joint share: branch 3 at q = (0, 0, 1/7), ×2, 25 cm⁻¹, 3.6 km/s, 2.2 ps, 2.5%; branch 2 at q = (0, 1/9, 1/7), ×4, 18 cm⁻¹, 2.0 km/s, 3.8 ps, 2.4%; branch 2 at q = (1/3, 0, −1/7), ×2, 15 cm⁻¹, 1.9 km/s, 6.3 ps, 2.3%; branch 3 at q = (1/3, 0, −1/7), ×2, 28 cm⁻¹, 3.4 km/s, 1.9 ps, 2.3%; branch 2 at q = (0, 0, 1/7), ×2, 14 cm⁻¹, 1.9 km/s, 6.8 ps, 2.3%; branch 3 at q = (0, 1/9, 0), ×2, 18 cm⁻¹, 3.4 km/s, 3.2 ps, 2.2%; branch 3 at q = (1/3, 0, 0), ×2, 29 cm⁻¹, 2.7 km/s, 2.9 ps, 2.0%; branch 3 at q = (0, 1/9, 1/7), ×4, 29 cm⁻¹, 3.2 km/s, 1.2 ps, 1.8%. The modes nearest Γ also stand for the longer waves that the mesh misses, so their shares, and those of the lowest frequencies, depend on the mesh. The four-phonon rates are sampled at random, so the lifetime and share of a mode that is scattered mostly that way can be far off.", "It would be 21% higher without four-phonon scattering, the same with one isotope of each element, and the same by relaxation times, which treat every collision as resisting the flow. Tunnelling between modes gives 76% of it, or 0.45 W/(m K), which is left out of the shares of the heat above. Our own correction for the longest sound waves, which phono3py's mesh samples poorly, gives 3% of the conductivity. In grains of 100 nm, whose walls scatter every phonon, it is 0.59 W/(m K), or 100% as much. That includes 0.45 W/(m K) of tunnelling, which was calculated again with the walls' scattering added to the modes' widths. Of the heat in those grains, tunnelling aside, half is carried below 56 cm⁻¹ and nine tenths below 468, and the lowest three branches carry 48%. With tunnelling, the conductivity within such a grain is 0.61 W/(m K) along a, 0.50 along b and 0.71 along c. Tunnelling isn't calculated again for the mean values without four-phonon scattering and with one isotope of each element, but is held at 0.45 W/(m K).", "By the fitted force constants, the lowest optical mode at Γ is 52 cm⁻¹, with 62% of its kinetic energy on F (20% on F2 and 16% on F1) and 38% on Rb; and the lowest mode of the waves that double the cell, at the zone-boundary point q = (1, 0, 0), is 20 cm⁻¹, with 72% of its kinetic energy on F (24% on F2 and 18% on F1) and 19% on Rb. Under 40 cm⁻¹ the fit can be off by tens of cm⁻¹, and can hide a weak instability. A mode can be low because its atoms are heavy, so these shares needn't show which atom is held most loosely.", "At 600 K its phonons are strongly damped. Heat then also shifts their frequencies, which is left out, and can change the value by a third or more.", "In its harmonic spectrum, by frozen waves, a mode at Γ or on the zone's boundary is too soft, beside the calculation's noise, to be sure of its frequency or that it's real."]}, "run_times": {"this_property": ["Drawing of randomly displaced supercells: 2 s on 4 vCPUs (AMD EPYC).", "r²SCAN single point, 58 runs: from 24 s (80 atoms, 4 k-points) to 62 s (100 atoms, 2×2×2 k-mesh) on 16 vCPUs, summing to 35 min.", "r²SCAN single point, 16 runs: from 39 s to 67 s (both of those: 60 atoms, 4 k-points) on 4 vCPUs (AMD EPYC), summing to 14 min.", "r²SCAN DFPT permittivity and Born charges with their ground state (20 atoms, 30 k-points): 2.2 min on 16 vCPUs (AMD EPYC).", "phono3py and FourPhonon, phonon Boltzmann transport with three-phonon scattering and randomly sampled four-phonon processes, after a fit of force constants to given forces (20 atoms, 378 three-phonon q-points): 5.8 min on 16 vCPUs (Intel Xeon).", "Together these used 12 vCPU-hours."]}}